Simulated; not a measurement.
{"formula": "Y2IrGe2", "space_group": "P4/mbm", "property": "plasma frequency and Fermi velocity", "method": {"name": "r²SCAN", "program": "The DFT code and BoltzTraP2 26.3.1", "known_error": "In our tests on 28 metals, its plasma frequencies missed the measured ones by 13% in the median and were mostly too high, most of all in the magnets Fe and FeSn, at 1.7 and 2.6 times the measured."}, "notes": ["BoltzTraP2 interpolated the bands from 110 irreducible k-points. The sums over the Fermi surface are at 300 K, without spin–orbit coupling. The plasma frequency is Drude's, unscreened. All electrons are taken to have one mean free path λ, which isn't calculated. Correlations that make electrons heavier are left out."], "caution": "The crystal's structure or ground state is in some doubt; see the notes after the results.", "values": {"plasma_frequency_eV": 3.25, "rms_fermi_velocity_1e5_m_per_s": 4.18, "resistivity_times_mean_free_path_1e-16_ohm_m2": 20.2, "lowest_plasma_frequency_eV": 3.16, "highest_plasma_frequency_eV": 3.41, "resistivity_times_mean_free_path_along_best_axis_1e-16_ohm_m2": 17.7, "resistivity_times_mean_free_path_along_worst_axis_1e-16_ohm_m2": 21.7}, "structure": {"cell": {"a": 6.665, "c": 4.446}, "sites": [["Y", "4g", 0.1749, 0.6749, 0], ["Ir", "2b", 0, 0, 0.5], ["Ge", "4h", 0.3642, 0.8642, 0.5]], "relaxed_in": "r²SCAN", "starting_structure": "a calculated one from the Open Quantum Materials Database"}, "ground_state": {"method": "r²SCAN", "program": "dft", "energy_above_hull_meV_per_atom": 49, "magnetic_order": "none"}, "notes_on_the_results": {"notes": ["The plasma frequency is 3.16 eV in the ab plane and 3.41 along c, with a root mean square of 3.25. On their own k-mesh, these sums have 0.46 states per eV and atom at the Fermi level.", "The resistivity times λ is 21.7 × 10⁻¹⁶ Ω m² in the ab plane and 17.7 along c, with a harmonic mean of 20.2.", "The remaining notes are on the crystal's structure and ground state.", "The crystal lies 49 meV per atom above another structure of this formula, one from Alexandria in space group C2/m."]}, "run_times": {"this_property": ["r²SCAN single point with band energies (10 atoms, 216 k-points, bands at 48 k-points): 16 s on 4 vCPUs (Intel Xeon).", "r²SCAN single point with band energies, 2 runs (10 atoms, 216 k-points): 10 s (bands at 110 k-points) and 37 s (bands at 320 k-points) on 16 vCPUs.", "BoltzTraP2, band interpolation and Boltzmann transport, 2 runs (10 atoms, 6 bands): 3 s (48 irreducible k-points) and 3 s (110 irreducible k-points) on 4 vCPUs (AMD EPYC).", "Together these used 14 vCPU-minutes."]}}